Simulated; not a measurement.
{"formula": "C14H24N6O12S2Zn", "space_group": "P-1", "property": "spin–orbit splittings at the band edges", "method": {"name": "r²SCAN with spin–orbit coupling", "program": "dft", "known_error": "In our tests on 11 semiconductors with no atom heavier than tellurium, r²SCAN's split-off energies were typically 5% under the measured ones (in Carrier and Wei, arXiv:cond-mat/0403409), while its gaps are usually too narrow, and its spin splittings have had only one test against measurement (Sakano et al., arXiv:1205.3005)."}, "notes": ["The bands, and so the gap, were made self-consistent with spin–orbit coupling, with no atom moved.", "The crystal has an inversion, which with time reversal keeps every level twofold, so no band's spins are split.", "Coordinates of k are in the reciprocal axes of the conventional cell.", "The remaining notes are on the crystal's structure and ground state.", "In a crystal of molecules, the gap in r²SCAN+rVV10 was typically 35 to 45% narrower than by G₀W₀ in our tests."], "values": {"r²SCAN_gap_without_the_coupling_eV": 2.34, "r²SCAN_gap_with_the_coupling_eV": 2.34, "valence_top_at": "zone-boundary point k = (0, 0.5, −0.5)", "conduction_bottom_at": "zone-boundary point k = (0.5, 0, −0.5)", "valence_spin_splitting_meV": 0, "valence_spin_splitting_coefficient_α_eV_Å": 0, "conduction_spin_splitting_meV": 0, "conduction_spin_splitting_coefficient_α_eV_Å": 0}, "structure": {"cell": {"a": 5.14, "b": 8.904, "c": 11.667, "alpha": 99.71, "beta": 92.6, "gamma": 101.51}, "sites": [["N", "2i", 0.2314, 0.8631, 0.4515], ["N", "2i", 0.3262, 0.3928, 0.6424], ["N", "2i", 0.4391, 0.9504, 0.2973], ["H", "2i", 0.0629, 0.4282, 0.3272], ["H", "2i", 0.0771, 0.7735, 0.7094], ["H", "2i", 0.1018, 0.6539, 0.8175], ["H", "2i", 0.0926, 0.8768, 0.5118], ["H", "2i", 0.1208, 0.7815, 0.0821], ["H", "2i", 0.1761, 0.3947, 0.695], ["H", "2i", 0.2196, 0.3805, 0.0376], ["H", "2i", 0.3696, 0.5386, 0.1533], ["H", "2i", 0.393, 0.8627, 0.0389], ["H", "2i", 0.3449, 0.4566, 0.5779], ["H", "2i", 0.443, 0.0167, 0.2335], ["H", "2i", 0.428, 0.5788, 0.9246], ["Zn", "1a", 0, 0, 0], ["C", "2i", 0.018, 0.3278, 0.2561], ["C", "2i", 0.241, 0.1705, 0.8105], ["C", "2i", 0.2649, 0.9704, 0.3783], ["C", "2i", 0.3518, 0.738, 0.4466], ["C", "2i", 0.3773, 0.422, 0.1082], ["C", "2i", 0.4196, 0.1681, 0.7151], ["C", "2i", 0.4509, 0.273, 0.64], ["O", "2i", 0.0834, 0.263, 0.8176], ["O", "2i", 0.1427, 0.0781, 0.3883], ["O", "2i", 0.205, 0.8191, 0.0139], ["O", "2i", 0.2635, 0.0778, 0.8812], ["O", "2i", 0.2772, 0.1285, 0.1347], ["O", "2i", 0.2958, 0.6416, 0.5103], ["S", "2i", 0.3303, 0.2912, 0.2102]], "relaxed_in": "r²SCAN+rVV10", "starting_structure": "a measured one from the Crystallography Open Database"}, "ground_state": {"method": "r²SCAN+rVV10", "program": "dft", "energy_above_hull_meV_per_atom": 158, "magnetic_order": "none"}, "notes_on_the_results": {"notes": ["Without the coupling, neither edge is a threefold level that lies clear of the other bands, so no split-off energy is given.", "The remaining notes are on the crystal's structure and ground state.", "Its volume ends 6% smaller than in the measured structure from which it began. The calculation leaves out thermal and zero-point expansion."]}, "run_times": {"this_property": ["r²SCAN single point, 2 runs (59 atoms): 9 s (20 k-points) and 17 s (96 k-points) on 16 vCPUs.", "r²SCAN single point with band energies, 2 runs (59 atoms, 20 k-points): 20 s (bands at 37 k-points) and 25 s (bands at 81 k-points) on 16 vCPUs (Intel Xeon).", "r²SCAN+SOC single point with band energies (59 atoms, 20 k-points, with a search for the band edges over many further k-points): 36 s on 16 vCPUs (Intel Xeon).", "Together these used 29 vCPU-minutes."]}}